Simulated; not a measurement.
{"formula": "C15H11ClO2", "space_group": "P2_1", "property": "refractive index and optical absorption", "method": {"name": "r²SCAN+rVV10 by independent particles, moved to HSE06's gap, without excitons, local fields, phonons or spin–orbit coupling", "program": "dft", "known_error": "In our tests on three crystals of molecules or rare-gas atoms the refractive index was 6 to 9% too high, partly because their relaxed cells are denser than the measured ones."}, "notes": ["The onsets rest on HSE06's gap, which is too narrow in such crystals, and leave out excitons, which lower a real edge and so take back much of that error, or reverse it. In our two tests, that gap lay 0.3 and 0.4 eV above the measured edge of absorption.", "Coordinates of k are in the reciprocal axes of the conventional cell.", "The remaining notes are on the crystal's structure and ground state.", "In a crystal of molecules, the gap in r²SCAN+rVV10 was typically 35 to 45% narrower than by G₀W₀ in our tests."], "structure": {"cell": {"a": 5.333, "b": 7.712, "c": 13.953, "beta": 90.93}, "sites": [["C", "2a", 0.022, 0, 0.4296], ["C", "2a", 0.0087, 0.6942, 0.8183], ["C", "2a", 0.0418, 0.0504, 0.252], ["C", "2a", 0.0453, 0.3797, 0.7948], ["C", "2a", 0.0887, 0.4695, 0.1072], ["C", "2a", 0.0823, 0.5776, 0.6521], ["C", "2a", 0.089, 0.5161, 0.4816], ["C", "2a", 0.1243, 0.9557, 0.9513], ["C", "2a", 0.1433, 0.34, 0.1736], ["C", "2a", 0.2172, 0.6824, 0.8793], ["C", "2a", 0.2786, 0.8112, 0.945], ["C", "2a", 0.3019, 0.6735, 0.6429], ["C", "2a", 0.3104, 0.61, 0.475], ["C", "2a", 0.3078, 0.3893, 0.8338], ["C", "2a", 0.4179, 0.6896, 0.5548], ["H", "2a", 0.0037, 0.4577, 0.4184], ["H", "2a", 0.0773, 0.8516, 0.1449], ["H", "2a", 0.0329, 0.27, 0.7458], ["H", "2a", 0.1716, 0.0572, 1.0023], ["H", "2a", 0.1952, 0.9277, 0.4238], ["H", "2a", 0.2131, 0.5799, 0.1019], ["H", "2a", 0.244, 0.0395, 0.2649], ["H", "2a", 0.3077, 0.3524, 0.2198], ["H", "2a", 0.3817, 0.7402, 0.7046], ["H", "2a", 0.4436, 0.7967, 0.9905], ["H", "2a", 0.4117, 0.2643, 0.4523], ["O", "2a", 0.3809, 0.5419, 0.8754], ["O", "2a", 0.4587, 0.2729, 0.8334], ["Cl", "2a", 0.4495, 0.6355, 0.364]], "relaxed_in": "r²SCAN+rVV10", "starting_structure": "a measured one from the Crystallography Open Database"}, "values": {"refractive_index_at_long_wavelengths": 1.78, "electronic_permittivity": 3.18, "refractive_index_at_589_nm": 1.83, "refractive_index_at_589_nm_by_polarisation": {"along b": 1.8, "at 15° from a": 1.81, "at 16° from c": 1.87}, "birefringence_at_long_wavelengths": 0.063, "birefringence_at_589_nm": 0.07, "abbe_number": 25, "onset_of_direct_absorption_at_1_per_μm_eV": 4.95, "onset_above_band_gap_eV": 0.04, "onset_of_direct_absorption_at_10_per_μm_eV": 5.13, "direct_absorption_at_589_nm_per_μm": 0, "efficiency_of_an_ideal_solar_cell_0.5_μm_thick_by_direct_absorption_percent": 0.0}, "ground_state": {"method": "r²SCAN+rVV10", "program": "dft", "energy_above_hull_meV_per_atom": 203, "magnetic_order": "none"}, "notes_on_the_results": {"notes": ["Every transition is moved up by 0.82 eV, which makes the least direct gap 4.93 eV, as in HSE06. That is also its band gap, to within 0.02 eV.", "The transition across r²SCAN+rVV10's least direct gap, at the zone-boundary point k = (0.5, 0, 0), is forbidden or nearly so: its Kane energy 2|p|²/m is under 0.01 eV. The first transition at that point whose mean Kane energy is 1 eV or more lies 0.26 eV higher.", "Some polarisation reaches 1 per μm at 4.93 eV, and at 5.06 eV all of them do, a spread of 0.13 eV. The first polarisation lies at 45° from a and the last along b, 90° apart.", "Up to 12 eV, the mean ε₂, smoothed by 0.1 eV, has a peak of 6.2 at 5.8 eV."]}, "run_times": {"this_property": ["HSE06 single point with band energies (58 atoms, 18 k-points, bands at 8 k-points): 89 s on 32 vCPUs (Intel Xeon).", "r²SCAN+rVV10 single point with independent-particle optics (58 atoms, 30 k-points, 230 bands, k·p interpolation between the k-points): 48 s on 16 vCPUs (Intel Xeon).", "r²SCAN+rVV10 single point with independent-particle optics (58 atoms, 30 k-points, 1 k-point for the optics, 88 empty bands): 48 s on 16 vCPUs (Intel Xeon).", "Together these used 73 vCPU-minutes."]}}